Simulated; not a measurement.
{"title": "A matched pair for the selective deposition of Mo: MoCl₅, with pyridine as the inhibitor, on Pt(111) and on SiO₂", "precursor": "MoCl₅ [molybdenum pentachloride]", "inhibitor": "pyridine", "co-reactant": "H₂ [hydrogen]", "series": ["Selective deposition: MoCl₅ [molybdenum pentachloride], after pyridine, on two surfaces. The first is each member in turn, and the second is amorphous SiO₂ with 4.1 OH per nm²", "Selective deposition: MoCl₅ [molybdenum pentachloride], after each inhibitor, on two surfaces. The first is bare Pt(111), and the second is amorphous SiO₂ with 4.1 OH per nm²"], "method": "Plane-wave PAW DFT, on periodic slabs. Learned potentials quenched any glass and proposed the poses and paths, and r²SCAN+rVV10 refined the lowest, so it gives the structures, bond lengths and charges. The other functionals' energies are single points on those structures, with hybrids only where the slab has a gap. A lower pose or path may exist, and only a few sorts of first reaction were searched. On a layer those were up to three sorts at what is left of the surface, and one attack on the inhibitor.", "known_errors": "Such calculations failed our test of whether they predict a measured selectivity. A kinetic rule, which we fixed beforehand, turned their energies into a call of growth on one surface, on the other, or with no selectivity. It was right for 22 of 50 published cases (44%), where always saying “no selectivity” is right for 25. Of the 25 selective cases it got 6 and had 3 backwards, and it called 9 of the other 25 selective. Where all the functionals agreed it was right for 19 of 38. On 24 further cases it got 11, as does that same guess. This tests the slabs, the energies and that rule together, and says nothing of any one energy's accuracy. The simpler comparisons of rates that are given here weren't tested themselves, and neither they nor the methods' agreement should be read as a forecast of whether or where a film grows. Each surface is one small, ideal patch, which is taken to stay as it is. A rate is that of the most reactive site that was found, however scarce, so a face with few such sites can seem as reactive as one with many. Steps, grain boundaries, dirt, later reactions, the precursor's decomposition in the gas and the growth of nuclei are left out, so a ratio of first steps' rates isn't a film's selectivity. This method's transition states missed our check against measurements: r²SCAN+rVV10 put 18 of 19, mostly of small molecules on silicon and metals, lower against the gas than experiments do, and was off by 0.38 eV on average (76% of their mean size, or 3.7 decades in a rate at 250 °C), and rev-vdW-DF2 by 0.30 eV (59%). A second check judged r²SCAN+rVV10's mean errors by pass marks that we fixed beforehand. Its measurements are mostly of small molecules, and its desorptions mostly of weakly bound ones, near 200 K. The 55 free-energy barriers to desorption from metals were 22% off, mostly too high, which passes, but is no better than guessing one value for all (rev-vdW-DF2 was 30% off, mostly too low, and misses). Without Au and Ag r²SCAN+rVV10's error is 32%, which would miss. The 31 on bare oxides and graphite were 18% off, which passes (rev-vdW-DF2 was 29% off, and misses). The 20 prefactors of desorption were 1.5 decades off, mostly too high, which only just passes, but is no better than guessing one value for all. The 16 free-energy barriers to a first reaction on metals were 26% off, mostly too low, which misses (rev-vdW-DF2 was 26% off, mostly too low, and misses). The 14 free-energy barriers to a layer's decomposition on metals were 51% off, mostly too high, which misses, and is no better than guessing one value for all (rev-vdW-DF2 was 50% off, and misses). The worst was four times too high, in a perfect layer that left its fragments no free site, and 3 more layers gave no value. The 10 chances that a precursor reacts at a collision were 4.2 decades off, too high in 8, which misses, and is no better than guessing one value for all (rev-vdW-DF2 was 4.0 decades off, too high in 8, and misses). About half of those references are our estimates from the dose that saturates a face, whereas the calculation is for its best site. The 12 chances that H₂ or CH₄ reacts at a collision with a metal were 1.6 decades off, too high in 12, which passes (rev-vdW-DF2 was 1.0 decades off, too high in 10, and passes). The 43 full layers' densities were 27% off, which misses. On metals the outcome was right for 42 of 43 molecules that react on heating, and 18 of 27 that leave whole, which misses. Another 5 of its slowest cases hadn't ended. No rate was checked for a precursor of Mo, Ru or Hf, on a native oxide, or for any precursor on a layer. The SiO₂ slab isn't in its lowest form. The values here count from the slab as it was prepared, unless they say otherwise.", "definitions": "Energies are electronic ones, in eV, with no zero-point term. A binding energy, a top and a reaction energy count from the surface and the molecule apart, and are negative where they lie lower. A reaction's top is its highest saddle, or what stands in for one, and its products may lie higher still. Its barrier is that top above the whole molecule's bound state, as it's given. No barrier was searched between that state and the gas or a path's start, so the desorption barrier is taken as the binding's size. A reaction's values are those of the site where its path was followed, and its product may lie lower at another. A table of the fastest reaction's rates takes each method's own fastest at each temperature. But on a layer each reaction's way in from the gas was followed too, and gives the top where it's the harder step. A layer's loss counts from the intact layer, with any co-reactant apart. It's that of one of the better-held molecules, so a weaker one may go sooner, and the last ones later. A method that has no value for it is given r²SCAN+rVV10's in the fates. Those and the uptakes are a freshly dosed layer's, before any co-reactant. A star marks what is bound to the surface, and ·H a molecule or ligand that has taken up a hydrogen.", "rates": {"about": "Rates are by transition-state theory, from each named method's energies on r²SCAN+rVV10's structures, with a value for each temperature. The spread is the range of the methods' logarithms. rev-vdW-DF2 and optB88-vdW are close kin, so their agreement shows little. Gases are ideal, with their translation, rigid rotation, symmetry number and spin. Calculated vibrations are r²SCAN+rVV10's harmonic ones, of the whole molecule and of the surface's light atoms that it engages. A small imaginary one counts as real, and any under 50 cm⁻¹ is raised to that. Vibrations from the clean face are r²SCAN+rVV10's harmonic ones for the same sort of state without the inhibitor, so they leave out any entropy that crowding takes. Estimated vibrations come from a rule of ours, which turns a gas's rigid motions into soft vibrations and is fitted to calculated ones, so their prefactors are only typical ones. On 919 calculated states, most of them outside that fit, it misses the free energy's thermal part by 12% on average (about 13-fold in a rate at 280 °C), and by far more with bulky ligands, so it's shifted to match a like calculated state where there is one. Every site is taken to cover 0.2 nm², to match the calculated one, to ignore its neighbours and to trap each molecule that strikes it while it's empty. Desorption follows from that by detailed balance. “At once” marks a constant over kT/h, about 10¹³ s⁻¹, where this theory fails and no spread is given. A reaction's rate is how fast an unreacted site is converted for good, if that were its only reaction. A product can fall back until its by-product leaves, or until a further step uses it up, which is assumed to take a second. Only the time that a site spends unreacted is counted, so a rate can exceed that step's. A layer's group that leaves as a molecule counts as lost only once it's in the gas. An H atom that splits off an arriving molecule on a metal is assumed not to return. The rate includes the wait for a molecule, so it can't exceed the collisions, and methods that all reach that limit may still differ on the barrier. Tunnelling, other conformers and a weakly bound molecule's free gliding are left out, so the spread isn't the whole error. These are single steps on an ideal face, and not rates of growth.", "celsius": [250, 400, 550], "pressures_Pa": {"precursor": 10, "inhibitor": 100, "co-reactant": 100}}, "surfaces": {"Pt(111)": {"is": "bare Pt(111)", "work_function_eV": {"r²SCAN+rVV10": 5.82}}, "SiO₂": {"is": "amorphous SiO₂ with 4.1 OH per nm²", "note": "This is one patch of 1.5 nm² of one glass, whose sites differ from each other and from other patches'. It has strained small rings, and hollows about 5 Å deep.", "slab's_band_edges_from_the_vacuum_eV": {"r²SCAN+rVV10": {"highest_filled": -8.15, "lowest_empty": -1.93}, "HSE06-D3(BJ)": {"highest_filled": -9.09, "lowest_empty": -1.75}}}}, "precursor_on_the_clean_surfaces": {"Pt(111)": {"cell": "1.07 nm², 64 atoms before the gas, 3×3 k-points and 570 eV", "doubts": ["Some of these results are doubtful; see the notes after them."], "whole_molecule": {"held_by": "2 bonds between its Mo and the face's Pt and 4 bonds between its Cl and the face's Pt", "shortest_distances_Å": {"its Mo to the face's Pt": 2.5, "its Cl to the face's Pt": 2.38}, "its_most_stretched_bond": "Mo–Cl, by 17%", "bader_charge_of_the_bound_molecule_e": -0.37, "binding_energy_eV": {"r²SCAN+rVV10": -3.28, "rev-vdW-DF2": -2.52, "optB88-vdW": -2.5, "spread": "0.78 eV (24%)"}, "vibrations": "calculated", "desorption": {"log10_prefactor_per_second_at_400_C": 17.8, "log10_rate_constant_per_second": {"r²SCAN+rVV10": [-12.5, -5.7, -1.4], "rev-vdW-DF2": [-5.1, 0.0, 3.2], "optB88-vdW": [-4.9, 0.2, 3.4], "spread": [7.6, 5.9, 4.8]}}}, "fastest_reaction_by_r²SCAN+rVV10_at_400_C": {"equation": "MoCl₅ → MoCl₄* + Cl*", "doubts": ["Some of these results are doubtful; see the notes after them."], "sort": "scission of its Mo–Cl bond", "lengths_at_its_top_Å": {"Mo–Cl, parting": 3.59}, "bader_charge_of_the_gas's_atoms_at_its_end_e": -0.41, "barrier_eV": {"r²SCAN+rVV10": 0.18, "rev-vdW-DF2": 0.16, "optB88-vdW": 0.15, "spread": "0.03 eV (17%)"}, "top_eV": {"r²SCAN+rVV10": -3.11, "rev-vdW-DF2": -2.36, "optB88-vdW": -2.35, "spread": "0.76 eV (24%)"}, "reaction_energy_eV": {"r²SCAN+rVV10": -3.42, "rev-vdW-DF2": -2.58, "optB88-vdW": -2.5, "spread": "0.92 eV (27%)"}, "vibrations": "calculated", "log10_prefactor_per_second_at_400_C": 12.9, "notes_on_the_results": {"doubts": ["By r²SCAN+rVV10 at 400 °C its product mostly falls back, so its rate rests on the assumed further step, and would be higher if that is quicker, as when its parts move apart on the metal or one of them desorbs."]}}, "log10_rate_of_the_fastest_reaction_per_site_per_second": {"r²SCAN+rVV10": [1.7, 1.4, 1.2], "rev-vdW-DF2": [0.9, 0.8, 0.6], "optB88-vdW": [0.4, 0.4, 0.3], "spread": [1.3, 1.0, 0.9]}, "notes_on_the_results": {"doubts": ["In r²SCAN+rVV10 the sizes of the face's moments grow by 4 μB in all under the bound molecule, and the binding includes that change.", "The program warned of the electronic state or energy of the bound molecule (unconfirmed state)."]}}, "SiO₂": {"cell": "1.45 nm², 101 atoms before the gas, 1×1 k-points and 540 eV", "whole_molecule": {"held_by": "1 bond between its Mo and the face's O and 1 hydrogen bond between its Cl and the face's H", "shortest_distances_Å": {"its Mo to the face's O": 2.28, "its Cl to the face's H": 2.11}, "bader_charge_of_the_bound_molecule_e": -0.04, "binding_energy_eV": {"r²SCAN+rVV10": -1.08, "rev-vdW-DF2": -0.9, "optB88-vdW": -1.18, "HSE06-D3(BJ)": -1.15, "spread": "0.28 eV (26%)"}, "vibrations": "calculated", "desorption": {"log10_prefactor_per_second_at_400_C": 17.6, "log10_rate_constant_per_second": {"r²SCAN+rVV10": [8.3, 10.4, 11.7], "rev-vdW-DF2": [10.0, 11.7, 12.8], "optB88-vdW": [7.4, 9.7, 11.1], "HSE06-D3(BJ)": [7.6, 9.9, 11.3], "spread": [2.6, 2.0, 1.7]}}}, "fastest_reaction_by_r²SCAN+rVV10_at_400_C": {"equation": "O–H* + MoCl₅ → O–MoCl₄* + HCl", "doubts": ["Some of these results are doubtful; see the notes after them."], "sort": "exchange of its Cl with the face's O–H", "lengths_at_its_top_Å": {"O–H, parting": 1.83, "H–Cl, forming": 1.31, "Mo–O, forming": 1.96}, "barrier_eV": {"r²SCAN+rVV10": 0.66, "rev-vdW-DF2": 0.6, "optB88-vdW": 0.56, "HSE06-D3(BJ)": 0.64, "spread": "0.10 eV (15%)"}, "top_eV": {"r²SCAN+rVV10": -0.41, "rev-vdW-DF2": -0.31, "optB88-vdW": -0.62, "HSE06-D3(BJ)": -0.51, "spread": "0.31 eV (76%)"}, "reaction_energy_with_the_by_product_in_the_gas_eV": {"r²SCAN+rVV10": -0.2, "rev-vdW-DF2": -0.15, "optB88-vdW": -0.4, "HSE06-D3(BJ)": -0.35, "spread": "0.25 eV (125%)"}, "the_same_with_the_product_settled_to_a_lower_form_which_the_rates_do_not_use_eV": {"r²SCAN+rVV10": -0.67, "rev-vdW-DF2": -0.5, "optB88-vdW": -0.65, "HSE06-D3(BJ)": -0.72, "spread": "0.22 eV (33%)"}, "desorption_barrier_of_the_by_product_eV": {"r²SCAN+rVV10": 0.34, "rev-vdW-DF2": 0.31, "optB88-vdW": 0.4, "HSE06-D3(BJ)": 0.37, "spread": "0.09 eV (26%)"}, "vibrations": "calculated", "log10_prefactor_per_second_at_400_C": 13.3, "notes_on_the_results": {"doubts": ["Another proposed path, which might be lower, came to nothing in DFT."]}}, "log10_rate_of_the_fastest_reaction_per_site_per_second": {"r²SCAN+rVV10": [3.1, 2.3, 1.8], "rev-vdW-DF2": [2.2, 1.6, 1.2], "optB88-vdW": [4.1, 3.7, 3.1], "HSE06-D3(BJ)": [3.8, 3.0, 2.4], "spread": [1.9, 2.1, 1.9]}, "other_reactions": [{"equation": "MoCl₅ → MoCl₄* + Cl*", "no_result": "DFT followed it, but its top, its product or its rate was unsound, so its values are left out. As calculated it wasn't clearly faster than those that are given, though it might be."}]}}, "inhibitor_on_the_clean_surfaces": {"Pt(111)": {"cell": "1.07 nm², 64 atoms before the gas, 3×3 k-points and 570 eV", "doubts": ["Some of these results are doubtful; see the notes after them."], "whole_molecule": {"held_by": "5 bonds between its C and the face's Pt and 1 bond between its N and the face's Pt", "shortest_distances_Å": {"its C to the face's Pt": 2.15, "its N to the face's Pt": 2.13}, "its_most_stretched_bond": "C–C, by 6%", "bader_charge_of_the_bound_molecule_e": -0.02, "binding_energy_eV": {"r²SCAN+rVV10": -2.09, "rev-vdW-DF2": -1.61, "optB88-vdW": -1.42, "spread": "0.67 eV (32%)"}, "vibrations": "calculated", "desorption": {"log10_prefactor_per_second_at_400_C": 18.8, "log10_rate_constant_per_second": {"r²SCAN+rVV10": [-0.6, 3.8, 6.5], "rev-vdW-DF2": [4.1, 7.4, 9.5], "optB88-vdW": [5.9, 8.8, 10.6], "spread": [6.5, 5.0, 4.1]}}}, "fastest_reaction_by_r²SCAN+rVV10_at_400_C": {"equation": "pyridine → C₅H₄N* + H*, by C–H scission", "doubts": ["Some of these results are doubtful; see the notes after them."], "sort": "scission of one of its C–H bonds", "lengths_at_its_top_Å": {"C–H, parting": 1.29}, "bader_charge_of_the_gas's_atoms_at_its_end_e": 0.04, "barrier_eV": {"r²SCAN+rVV10": 1.06, "rev-vdW-DF2": 0.85, "optB88-vdW": 0.71, "spread": "0.35 eV (33%)"}, "top_eV": {"r²SCAN+rVV10": -1.03, "rev-vdW-DF2": -0.76, "optB88-vdW": -0.71, "spread": "0.32 eV (31%)"}, "reaction_energy_eV": {"r²SCAN+rVV10": -2.01, "rev-vdW-DF2": -1.65, "optB88-vdW": -1.62, "spread": "0.39 eV (19%)"}, "vibrations": "calculated", "log10_prefactor_per_second_at_400_C": 14.5, "notes_on_the_results": {"doubts": ["By r²SCAN+rVV10 at 400 °C its H could return within a second, so its rate holds only if that H is carried off."]}}, "log10_rate_of_the_fastest_reaction_per_site_per_second": {"r²SCAN+rVV10": [4.9, 5.4, 5.3], "rev-vdW-DF2": [5.4, 5.3, 5.1], "optB88-vdW": [5.4, 5.3, 5.0], "spread": [0.5, 0.1, 0.3]}, "notes_on_the_results": {"doubts": ["The program warned of the electronic state or energy of the bound molecule (unconfirmed nonmagnetic state)."]}}, "SiO₂": {"cell": "1.45 nm², 101 atoms before the gas, 1×1 k-points and 540 eV", "whole_molecule": {"held_by": "1 hydrogen bond between its N and the face's H", "shortest_distances_Å": {"its N to the face's H": 1.55}, "bader_charge_of_the_bound_molecule_e": 0.1, "binding_energy_eV": {"r²SCAN+rVV10": -1.17, "rev-vdW-DF2": -1.15, "optB88-vdW": -1.32, "HSE06-D3(BJ)": -1.28, "ωB97M-V": -1.12, "spread": "0.20 eV (17%)"}, "vibrations": "calculated", "desorption": {"log10_prefactor_per_second_at_400_C": 16.5, "log10_rate_constant_per_second": {"r²SCAN+rVV10": [6.3, 8.6, 10.0], "rev-vdW-DF2": [6.5, 8.8, 10.2], "optB88-vdW": [4.9, 7.5, 9.1], "HSE06-D3(BJ)": [5.3, 7.8, 9.4], "ωB97M-V": [6.7, 9.0, 10.3], "spread": [1.8, 1.5, 1.2]}}}, "reactions": "None was found, of the sorts that are searched."}}, "inhibitor_layers": {"Pt(111)": {"form": "a layer of C₅H₄N from pyridine, held by C–Pt and N–Pt bonds (pyridine → C₅H₄N* + ½ H₂)", "molecules_in_the_cell": 7, "molecules_per_nm2": 4.2, "height_Å": 5.3, "bonds_to_the_face": {"C–Pt": {"for_each_molecule": 1.1, "mean_Å": 2.0}, "N–Pt": {"for_each_molecule": 1.0, "mean_Å": 2.05}}, "share_of_the_face_hidden_from_above": 0.87, "widest_opening_from_above_Å": 1.8, "widest_opening_with_one_missing_Å": 3.1, "energy_of_adding_the_first_eV": {"r²SCAN+rVV10": -1.65, "rev-vdW-DF2": -1.4, "optB88-vdW": -1.38, "spread": "0.27 eV (16%)"}, "loss_by_H₂": {"equation": "C₅H₄N* + H₂ → pyridine + H*", "doubts": ["Some of these results are doubtful; see the notes after them."], "top_eV": {"r²SCAN+rVV10": 0.32, "rev-vdW-DF2": 0.39, "optB88-vdW": 0.49, "spread": "0.17 eV (53%)"}, "reaction_energy_with_the_by_product_in_the_gas_eV": {"r²SCAN+rVV10": 0.77, "rev-vdW-DF2": 0.63, "optB88-vdW": 0.75, "spread": "0.14 eV (18%)"}, "the_same_with_the_product_settled_to_a_lower_form_which_the_rates_do_not_use_eV": {"r²SCAN+rVV10": 0.66, "rev-vdW-DF2": 0.54, "optB88-vdW": 0.67, "spread": "0.13 eV (20%)"}, "vibrations": "calculated", "log10_rate_per_molecule_per_second": {"r²SCAN+rVV10": [0.5, 1.5, 2.0], "rev-vdW-DF2": [-0.1, 0.9, 1.6], "optB88-vdW": [-0.9, 0.2, 1.0], "spread": [1.4, 1.3, 1.0]}, "notes_on_the_results": {"doubts": ["The layer is crowded, in that its weakest molecule gains 0.6 eV less than a lone one in r²SCAN+rVV10. Any one molecule's loss can relieve that, so a fast loss may only thin the layer."]}}}, "SiO₂": {"form": "a layer of whole pyridine molecules (pyridine → pyridine*)", "doubts": ["Some of these results are doubtful; see the notes after them."], "molecules_in_the_cell": 3, "molecules_per_nm2": 2.1, "height_Å": 2.8, "hydrogen_bonds": {"the face's O–H to its N": {"for_each_molecule": 1.0, "mean_Å": 1.63}}, "share_of_the_face_hidden_from_above": 0.55, "widest_opening_from_above_Å": 5.6, "widest_opening_with_one_missing_Å": 5.7, "face's_protons_left_in_the_cell": {"O–H": 6}, "energy_of_adding_the_first_eV": {"r²SCAN+rVV10": -1.17, "rev-vdW-DF2": -1.15, "optB88-vdW": -1.32, "HSE06-D3(BJ)": -1.28, "ωB97M-V": -1.12, "spread": "0.20 eV (17%)"}, "notes_on_the_results": {"doubts": ["By r²SCAN+rVV10 this form wouldn't be taken up in 100 s at 100 Pa and then stay for a second, between 100 and 300 °C, so the layer may not form.", "The layer that we call full hides 55% of the face, not counting the face's own groups, and has an opening 5.6 Å wide. One more molecule can be added, and only our criterion on its energy stops the layer there."]}}}, "precursor_on_a_full_layer": {"Pt(111)": {"cell": "1.67 nm², with 170 atoms in the slab and its layer, 2×2 k-points and a cutoff of 570 eV", "doubts": ["Some of these results are doubtful; see the notes after them."], "whole_molecule": {"held_by": "the charge that it has traded with the surface, with no bond or hydrogen bond, going by distances", "shortest_distances_Å": {"its Cl to an inhibitor's H": 2.49}, "height_of_its_Mo_above_the_undisturbed_layer's_highest_heavy_atom_Å": 2.3, "bader_charge_of_the_bound_molecule_e": -0.9, "binding_energy_eV": {"r²SCAN+rVV10": -2.3, "rev-vdW-DF2": -1.85, "optB88-vdW": -2.14, "spread": "0.45 eV (20%)"}, "vibrations": "estimated", "desorption": {"log10_prefactor_per_second_at_400_C": 16.8, "log10_rate_constant_per_second": {"r²SCAN+rVV10": [-4.0, 0.7, 3.6], "rev-vdW-DF2": [0.4, 4.1, 6.4], "optB88-vdW": [-2.4, 1.9, 4.6], "spread": [4.4, 3.4, 2.8]}}}, "fastest_reaction_by_r²SCAN+rVV10_at_400_C": {"equation": "MoCl₅ → MoCl₄* + Cl*", "doubts": ["Some of these results are doubtful; see the notes after them."], "sort": "scission of its Mo–Cl bond", "lengths_at_its_top_Å": {"Mo–Cl, parting": 3.34}, "barrier_eV": {"r²SCAN+rVV10": 1.0, "rev-vdW-DF2": 1.26, "optB88-vdW": 1.24, "spread": "0.26 eV (26%)"}, "top_eV": {"r²SCAN+rVV10": -1.3, "rev-vdW-DF2": -0.59, "optB88-vdW": -0.9, "spread": "0.71 eV (55%)"}, "reaction_energy_eV": {"r²SCAN+rVV10": -1.5, "rev-vdW-DF2": -0.99, "optB88-vdW": -1.24, "spread": "0.51 eV (34%)"}, "vibrations": "from the clean face and estimated", "log10_prefactor_per_second_at_400_C": 11.9, "notes_on_the_results": {"doubts": ["By r²SCAN+rVV10 at 400 °C its product mostly falls back, so its rate rests on the assumed further step, and would be higher if that is quicker.", "Its product has a MoCl₄ with no bond to the face or the layer. Whether that would stay wasn't calculated."]}}, "note_on_the_rates": "They take the molecule to wait as the bound ion, whose coverage isn't known. An empty site's rate, which is an upper limit, has a log10 of -3.2 at 400 °C in r²SCAN+rVV10.", "log10_rate_of_the_fastest_reaction_per_site_per_second": {"r²SCAN+rVV10": [-8.3, -6.6, -5.6], "rev-vdW-DF2": [-8.9, -7.3, -8.2], "optB88-vdW": [-9.2, -7.3, -6.8], "spread": [0.9, 0.7, 2.6]}, "notes_on_the_results": {"doubts": ["The bound precursor is partly or wholly an ion, with no bond to the face or the layer. Such ions repel, so this binding holds only for about one to a cell, and doesn't show that they would fill the sites. No hybrid checked that transfer of charge, which semilocal functionals tend to overstate."]}}, "SiO₂": "It wasn't calculated, since this layer isn't shown to stay at any of these temperatures, by any of the methods."}, "precursor_on_a_layer_with_one_molecule_missing": {"Pt(111)": {"cell": "1.67 nm², with 160 atoms in the slab and its layer, 2×2 k-points and a cutoff of 570 eV", "doubts": ["Some of these results are doubtful; see the notes after them."], "not_searched": ["No further reaction was searched, since in the learned potential the precursor reacts freely with the face itself."], "whole_molecule": {"held_by": "bonding of its Mo to the face's Pt and bonding of its Cl to the face's Pt", "shortest_distances_Å": {"its Cl to the face's Pt": 2.35, "its Mo to the face's Pt": 2.51}, "height_of_its_Mo_above_the_undisturbed_layer's_highest_heavy_atom_Å": -1.8, "bader_charge_of_the_bound_molecule_e": -0.87, "binding_energy_eV": {"r²SCAN+rVV10": -2.41, "rev-vdW-DF2": -1.6, "optB88-vdW": -1.76, "spread": "0.81 eV (34%)"}, "vibrations": "estimated", "desorption": {"log10_prefactor_per_second_at_400_C": 18.2, "log10_rate_constant_per_second": {"r²SCAN+rVV10": [-4.3, 0.7, 3.9], "rev-vdW-DF2": [3.5, 6.8, 8.8], "optB88-vdW": [1.9, 5.6, 7.9], "spread": [7.8, 6.1, 4.9]}}}, "fastest_reaction_by_r²SCAN+rVV10_at_400_C": {"equation": "MoCl₅ → MoCl₄* + Cl*", "doubts": ["Some of these results are doubtful; see the notes after them."], "sort": "scission of its Mo–Cl bond", "lengths_at_its_top_Å": {"Mo–Cl, parting": 3.39}, "barrier_eV": {"r²SCAN+rVV10": 0.11, "rev-vdW-DF2": 0.05, "optB88-vdW": 0.03, "spread": "0.08 eV (73%)"}, "top_eV": {"r²SCAN+rVV10": -2.3, "rev-vdW-DF2": -1.56, "optB88-vdW": -1.73, "spread": "0.74 eV (32%)"}, "reaction_energy_eV": {"r²SCAN+rVV10": -2.35, "rev-vdW-DF2": -1.73, "optB88-vdW": -1.85, "spread": "0.62 eV (26%)"}, "vibrations": "from the clean face and estimated", "log10_prefactor_per_second_at_400_C": 13.2, "notes_on_the_results": {"doubts": ["By r²SCAN+rVV10 at 400 °C its product mostly falls back, so its rate rests on the assumed further step, and would be higher if that is quicker, as when its parts move apart on the metal or one of them desorbs.", "Its saddle wasn't followed down to the reactants and the products.", "The search moved inhibitors by up to 1.9 Å across the face, and the energies include that. No barrier to those moves was calculated, so the layer may block more than this shows."]}}, "log10_rate_of_the_fastest_reaction_per_site_per_second": {"r²SCAN+rVV10": [-0.4, -0.2, -0.3], "rev-vdW-DF2": [1.3, -1.5, -3.7], "optB88-vdW": [1.0, -0.6, -2.9], "spread": [1.7, 1.3, 3.4]}, "notes_on_the_results": {"doubts": ["The search moved inhibitors by up to 1.9 Å across the face, and the energies include that. No barrier to those moves was calculated, so the layer may block more than this shows."]}}, "SiO₂": "It wasn't calculated, since this layer isn't shown to stay at any of these temperatures, by any of the methods."}, "comparison": {"about": "These are calculated steps on ideal slabs, and no forecast of whether or where a film grows, even where the methods agree. A rule that we built on such steps called 22 of 50 published cases of selective deposition rightly (44%), where always saying “no selectivity” gets 25. What follows comes from the same states as the rates above. The precursor's uptake is how often an empty site gains it for at least a second. Where the bound molecule stays that long, every collision is assumed to count, less any that a calculated saddle before that state turns back. Otherwise it's the collisions times the chance of its likeliest reaction that leaves its central atom there. It has a range where a product can fall back or carry that atom off, or where the whole molecule, if it ignored its neighbours, would fill most sites but leaves within a second, as the further step that uses that state up takes a second or no time. Where r²SCAN+rVV10 has a by-product leave within that second, its calculated exit is the further step, and gives no range. By our own criterion the inhibitor stays where a lone molecule takes the layer's form within 100 s at 100 Pa, and then can't return to the gas within a second. A form that loses an H to a metal, or an acidic one to a bare metallic nitride's N or a metal's adsorbed O (whose hop to the metal is assumed), stays instead unless it's over 0.2 eV uphill in free energy, with that H adsorbed or gone as H₂ at 0.1 Pa, and always where we lack the H's energy. The layer is then taken to be complete, unless heat removes one of its molecules, or takes one over the top of a scission on a metal (other than a β hydrogen's), within a second, which may only thin it, and the precursor then has no rate. Nor has it where a form that wouldn't last crosses such a top, or loses one of two fragments other than H, sooner than it returns to the gas. Otherwise, where no form stays the surface is taken to be clean, though a few molecules may still break there, and where only another form does, whose layer wasn't calculated, the precursor has no rate. A layer is full by our own cut-off on what a further molecule gains, and a missing molecule's site is as it was before the inhibitor came. Further bonds, cross-links and reactions of a molecule's leftover ligands are left out, and only a few sorts of loss were searched. A form that has given off a by-product is assumed not to return, though on a hydroxylated oxide it might, by taking a neighbouring OH's proton.", "the_inhibitor's_fate": {"Pt(111)": {"note": "These leave out its decomposition, which has no calculated rate.", "r²SCAN+rVV10": ["stays unless it decomposes", "stays unless it decomposes", "stays unless it decomposes"], "rev-vdW-DF2": ["stays unless it decomposes", "stays unless it decomposes", "stays but may not fill its layer"], "optB88-vdW": ["stays unless it decomposes", "stays unless it decomposes", "stays but may not fill its layer"]}, "SiO₂": {"r²SCAN+rVV10": ["doesn't stay", "doesn't stay", "doesn't stay"], "rev-vdW-DF2": ["doesn't stay", "doesn't stay", "doesn't stay"], "optB88-vdW": ["doesn't stay", "doesn't stay", "doesn't stay"], "HSE06-D3(BJ)": ["doesn't stay", "doesn't stay", "doesn't stay"], "ωB97M-V": ["doesn't stay", "doesn't stay", "doesn't stay"]}}, "log10_of_the_precursor's_uptake_on_Pt(111)_over_that_on_SiO₂": {"without the inhibitor": {"r²SCAN+rVV10": [1.0, 1.8, 2.2], "rev-vdW-DF2": [2.0, 2.5, "0.3 to 2.8"], "optB88-vdW": [0.0, 0.2, "-2.0 to 1.0"], "spread": [2.0, 2.3, 4.2]}}, "at_400_C": {"the inhibitor": "By r²SCAN+rVV10, on Pt(111) the inhibitor stays unless it decomposes, and on SiO₂ it doesn't stay. On Pt(111) the layer's form lasts only if the H that it loses is carried off. On Pt(111) H₂ removes a better-held molecule of the layer in about 10^-1 s (C₅H₄N* + H₂ → pyridine + H*, +0.8 eV), which may only thin it, as it's crowded. What that leaves can differ from the calculated gap. On Pt(111) no rate is given for the layer's loss by heat.", "without the inhibitor": "By r²SCAN+rVV10, on Pt(111) the precursor binds by 3.3 eV and stays, and is assumed to be taken up at every collision, which is an upper limit, as any barrier on its way in is left out. On SiO₂ the precursor is taken up by reacting (O–H* + MoCl₅ → O–MoCl₄* + HCl), at about 10^2 s⁻¹. On SiO₂ that reaction may have an easier way than the one that is given, so the rate may be too low. Its calculated uptake is at least tenfold faster on Pt(111) by r²SCAN+rVV10 and rev-vdW-DF2, but within tenfold on the two by optB88-vdW. It's over 1 s⁻¹ on both by all 3 methods."}}, "run_times": {"about": "Measured hours of all the calculations that this pair draws on, most of which other records share. A card is a GPU.", "programs": ["dft", "dft", "PET-MAD-S 1.6.0", "simple-dftd3 1.7"], "r²SCAN+rVV10": {"core_hours": 2450.58}, "rev-vdW-DF2": {"core_hours": 255.85}, "optB88-vdW": {"core_hours": 280.86}, "HSE06-D3(BJ)": {"core_hours": 1.48, "card_hours": 0.09}, "ωB97M-V": {"core_hours": 0.21, "card_hours": 0.07}, "searches, and other runs": {"core_hours": 357.09, "card_hours": 0.16}}}